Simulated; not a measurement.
{"reaction": "Zr(OMe)4(NH3) → Zr(OMe)4 + NH3", "what": "Loss of NH3 from amminetetramethoxozirconium as a neutral molecule, in the gas", "ligands": {"OMe": "methoxo", "NH3": "ammine"}, "about": "Each species is calculated as one uncharged molecule in vacuum, in its lowest form found, whatever its form in a real solid, liquid or vapour. Molecules are chosen to fill series, and some have never been made.", "series": ["Loss of NH3 from M(OMe)4(NH3) as a neutral molecule, in the gas", "Loss of L from Zr(OMe)4L as a neutral molecule, in the gas", "Loss of NH3 from Zr(NH3)Z4 as a neutral molecule, in the gas"], "method": {"program": "The DFT code, in Gaussian basis sets, with all electrons and scalar relativity (X2C).", "structures": "Shapes, conformers and spins were searched with the learned potential OrbMol-v2. The lowest few of each spin were then relaxed in PBE0-D3(BJ), which also gave the harmonic vibrations. That used x2c-TZVPPall on C and H, and the energies' basis on other atoms.", "energies": "Single points on those structures, each with a search for lower electronic states, in x2c-TZVPPall (quadruple zeta from K on) with added diffuse functions, and with no counterpoise correction. Open shells are unrestricted, and so is a singlet where that lowers it. Each species has the spin that is lowest in ωB97M-V, which is the main method. ωB97M(2) is a double hybrid.", "CCSD(T)": "On restricted Hartree–Fock orbitals, in x2c-TZVPPall, plus MP2's change on going to x2c-QZVPPall with added diffuse functions. Hf to Hg instead have cc-pwCVTZ-PP and cc-pwCVQZ-PP, with core potentials. The valence is correlated, with any shells just under it, and the rest is frozen. It isn't extrapolated to a complete basis.", "thermal_terms": "An ideal gas at 1 bar, of rigid rotors with PBE0-D3(BJ)'s unscaled harmonic vibrations. The entropy of modes under about 100 cm⁻¹ is damped by Grimme's formula. Only one conformer counts, so entropies and free energies of floppy molecules are rough. All the methods share these terms, and the spin–orbit shift.", "charges_and_bond_orders": "Intrinsic charges and spin populations come from the DFT code's own form of intrinsic atomic orbitals, and bond orders are Wiberg–Mayer indices in similar orbitals.", "spin_orbit_coupling": "Its shift is that of self-consistent two-component PBE0, in a triple-zeta basis with spin–orbit core potentials on heavy atoms. A light degenerate radical has its first-order lowering instead, and a free F, Cl or Br atom has its hydride's shift plus that lowering (an atom's from the DFT code's built-in PBE atom)."}, "check_against_measurements": "This reaction counts as unchecked, as the check had too few cases like it. On 25 measured binding enthalpies of neutral ligands (mostly CO on transition metals, and amines and ethers on group 13), ωB97M-V is off by a mean of 13 kJ/mol (12%), and misses the marks that were set beforehand.", "check_of_the_search": "Of 139 random reactions that were searched again, with 2.5 times the effort and other random starts, 0 of 263 species and 2 of 32 saddles came out over 4 kJ/mol lower. The largest fall in a barrier was 41 kJ/mol (13%). The reaction enthalpies moved by a mean of 0.1 kJ/mol (0.04%). That leaves out 1 whose repeat hadn't ended.", "products_less_reactants": {"enthalpy_at_298_K_kJ_per_mol": {"ωB97M-V": 53.1, "PBE0-D3(BJ)": 49.8, "r²SCAN-D4": 53.3, "ωB97M(2)": 52.7, "CCSD(T)": 53.6}, "agreement": "The 5 values agree on its sign. They span 4 kJ/mol, or 7% of ωB97M-V's.", "its_parts_kJ_per_mol": {"ωB97M-V electronic energy": 59.1, "spin–orbit shift": 0.0, "PBE0-D3(BJ) zero-point energy": -7.9, "heating to 298 K": 1.9}, "PBE0-D3(BJ)_entropy_at_298_K_J_per_mol_K": 125, "ωB97M-V_Gibbs_energy_at_1_bar_kJ_per_mol": {"298 K": 16, "500 K": -10, "700 K": -34}, "D3(BJ)_dispersion's_part_of_PBE0's_value_kJ_per_mol": 12.0}, "the_broken_bond_in_PBE0-D3(BJ)": {"ligand": "NH3", "distances_Å": {"Zr–N": 2.458}, "bond_order": 0.28, "relaxed_force_constant_N_per_m": 73, "ligand's_intrinsic_charge_e": 0.15, "ligand's_Bader_charge_e": 0.07, "electronic_energy_to_part_the_unrelaxed_fragments_kJ_per_mol": 94, "their_relaxation_afterwards_kJ_per_mol": {"the rest": -38, "the ligand": -1}}, "ceilings_on_the_rate": {"method": "A rough ceiling, as no path was searched: the equilibrium constant, times the rate at which the two products would rejoin if every collision of hard spheres 5 Å across did so, and at most kT/h. A barrier to rejoining, a change of spin or the need to line up makes the real rate lower, perhaps by powers of ten. It's the forward rate alone, in the high-pressure limit, so a small molecule at a reactor's pressure can be far slower, and a surface far faster. The rates aren't checked against measurements, and an error of 10 kJ/mol changes one 8-fold at 300 °C. The methods share their entropies, whose error can be tenfold too, and isn't in the spread.", "200 °C": {"log10_of_the_rate_per_s": {"ωB97M-V": 10.7, "PBE0-D3(BJ)": 11.0, "r²SCAN-D4": 10.7, "ωB97M(2)": 10.7, "CCSD(T)": 10.6}, "spread_across_methods_in_powers_of_ten": 0.4, "in_ωB97M-V": {"set_by": "the products' parting", "ΔH_kJ_per_mol": 51, "log10_of_the_prefactor_of_exp(−ΔH/RT)_per_s": 16.3}}, "300 °C": {"log10_of_the_rate_per_s": {"ωB97M-V": 11.7, "PBE0-D3(BJ)": 11.9, "r²SCAN-D4": 11.6, "ωB97M(2)": 11.7, "CCSD(T)": 11.6}, "spread_across_methods_in_powers_of_ten": 0.3, "in_ωB97M-V": {"set_by": "the products' parting", "ΔH_kJ_per_mol": 50, "log10_of_the_prefactor_of_exp(−ΔH/RT)_per_s": 16.2}}, "400 °C": {"log10_of_the_rate_per_s": {"ωB97M-V": 12.3, "PBE0-D3(BJ)": 12.6, "r²SCAN-D4": 12.3, "ωB97M(2)": 12.3, "CCSD(T)": 12.3}, "spread_across_methods_in_powers_of_ten": 0.3, "in_ωB97M-V": {"set_by": "the products' parting", "ΔH_kJ_per_mol": 48, "log10_of_the_prefactor_of_exp(−ΔH/RT)_per_s": 16.1}}}, "species": [{"species": "Zr(OMe)4(NH3)", "name": "amminetetramethoxozirconium", "formula": "C4H15NO4Zr", "spin": "singlet", "starts_relaxed": {"by the learned potential": 48, "by DFT, until clearly higher": 3}, "in_PBE0-D3(BJ)": {"bonds_to_the_centre": [{"ligand": "OMe", "count": 3, "distances_Å": {"Zr–O": 1.971}, "bond_order": 0.84, "relaxed_force_constant_N_per_m": 196, "ligand's_intrinsic_charge_e": -0.46}, {"ligand": "OMe", "count": 1, "distances_Å": {"Zr–O": 1.928}, "bond_order": 0.99, "relaxed_force_constant_N_per_m": 364, "ligand's_intrinsic_charge_e": -0.38}, {"ligand": "NH3", "count": 1, "distances_Å": {"Zr–N": 2.458}, "bond_order": 0.28, "relaxed_force_constant_N_per_m": 73, "ligand's_intrinsic_charge_e": 0.15}], "angles_degrees": {"N–Zr–O": [80, 81, 178], "O–Zr–O": [99, 100, 117]}, "centre's_charge_e": {"intrinsic": 1.62, "Bader": 2.65}, "dipole_moment_D": 1.68, "highest_filled_level_eV": -7.11, "orbital_gap_eV": 6.71, "zero_point_energy_kJ_per_mol": 531.8, "entropy_at_298_K_J_per_mol_K": 592, "strongest_harmonic_infrared_bands_[cm⁻¹,km/mol]": [[539, 452], [1168, 619], [1190, 638], [1244, 332], [2984, 387]], "atoms_Å": "Zr 0.000 0.000 0.000; C 0.764 -1.508 -2.725; O 0.921 -0.754 -1.571; H 1.416 -2.390 -2.708; H 1.024 -0.921 -3.615; H -0.268 -1.859 -2.846; C -0.269 -1.694 2.695; O 0.319 -0.868 1.745; H -0.358 -1.178 3.659; H -1.275 -2.012 2.392; H 0.333 -2.596 2.854; C -3.062 -1.127 -0.567; O -1.783 -0.653 -0.335; H -3.128 -1.615 -1.545; H -3.793 -0.311 -0.547; H -3.353 -1.859 0.195; C -1.219 2.992 -0.131; O -0.329 1.938 0.003; H -1.239 3.605 0.778; H -0.934 3.644 -0.965; H -2.241 2.639 -0.318; N 2.293 0.758 0.459; H 2.594 0.376 1.346; H 2.343 1.767 0.502; H 2.916 0.430 -0.268"}}, {"species": "Zr(OMe)4", "name": "tetramethoxozirconium", "formula": "C4H12O4Zr", "spin": "singlet", "starts_relaxed": {"by the learned potential": 32, "by DFT, until clearly higher": 1}, "in_PBE0-D3(BJ)": {"bonds_to_the_centre": [{"ligand": "OMe", "count": 4, "distances_Å": {"Zr–O": 1.925}, "bond_order": 0.95, "relaxed_force_constant_N_per_m": 377, "ligand's_intrinsic_charge_e": -0.4}], "angles_degrees": {"O–Zr–O": [109, 110]}, "centre's_charge_e": {"intrinsic": 1.61, "Bader": 2.65}, "dipole_moment_D": 0.03, "highest_filled_level_eV": -7.53, "orbital_gap_eV": 7.26, "zero_point_energy_kJ_per_mol": 433.3, "entropy_at_298_K_J_per_mol_K": 524, "strongest_harmonic_infrared_bands_[cm⁻¹,km/mol]": [[217, 103], [521, 440], [1214, 2109], [3001, 506], [3067, 322]], "atoms_Å": "Zr 0.000 0.000 0.000; C -1.742 -0.353 2.793; O -1.010 -0.211 1.626; H -2.672 -0.900 2.606; H -1.169 -0.903 3.548; H -2.002 0.626 3.211; C -1.536 -1.560 -2.483; O -0.898 -0.911 -1.440; H -0.898 -2.345 -2.902; H -2.468 -2.024 -2.142; H -1.782 -0.857 -3.287; C 3.031 -1.268 0.408; O 1.761 -0.743 0.234; H 3.212 -2.089 -0.294; H 3.156 -1.656 1.424; H 3.796 -0.502 0.240; C 0.242 3.221 -0.722; O 0.145 1.873 -0.421; H 1.284 3.504 -0.905; H -0.339 3.462 -1.619; H -0.137 3.833 0.103"}}, {"species": "NH3", "name": "ammonia", "formula": "H3N", "smiles": "N", "spin": "singlet"}], "run_times": ["search over shapes, conformers and spins, with the learned potential OrbMol-v2, 3 runs (4 to 25 atoms): 11 to 366 s each on 4 vCPUs (AMD EPYC).", "PBE0-D3(BJ) relaxations and vibrations, in the DFT code (25 atoms): 568 s on 16 vCPUs (AMD EPYC).", "single points in four functionals, with PBE0's charges and bond orders, in the DFT code (25 atoms): 145 s on 16 vCPUs (AMD EPYC).", "PBE0-D3(BJ) relaxations and vibrations, in the DFT code (21 atoms): 233 s on 8 vCPUs (AMD EPYC).", "single points in four functionals, with PBE0's charges and bond orders, in the DFT code (21 atoms): 159 s on 8 vCPUs (AMD EPYC).", "PBE0-D3(BJ) relaxations and vibrations, in the DFT code (4 atoms): 7 s on 4 vCPUs (AMD EPYC).", "single points in four functionals, with PBE0's charges and bond orders, in the DFT code (4 atoms): 15 s on 4 vCPUs (AMD EPYC).", "PBE0 single points without and with spin–orbit coupling, in the DFT code, 2 runs (21 to 25 atoms): 18 to 22 s each on 8 vCPUs (AMD EPYC).", "CCSD(T) in a triple-zeta basis, and MP2 in a quadruple-zeta one, in the DFT code (25 atoms): 39 s on one H100.", "CCSD(T) in a triple-zeta basis, and MP2 in a quadruple-zeta one, in the DFT code (21 atoms): 537 s on 32 vCPUs (AMD EPYC).", "PBE0 single points without and with spin–orbit coupling, in the DFT code (4 atoms): 3 s on 4 vCPUs (AMD EPYC).", "CCSD(T) in a triple-zeta basis, and MP2 in a quadruple-zeta one, in the DFT code (4 atoms): 3 s on 4 vCPUs (AMD EPYC).", "PBE0-D3(BJ) single points of the two unrelaxed fragments, in the DFT code (21 atoms): 18 s on 8 vCPUs (AMD EPYC)."]}